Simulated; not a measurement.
{"formula": "Ag7S2ClF2", "space_group": "Imm2", "property": "orbital make-up of the electronic states", "method": {"name": "r²SCAN, with Löwdin's projections of the states", "program": "our DFT code", "known_error": "In our tests on 61 crystals, our DFT code and VASP agreed within 0.05 eV on a centre and 1 point on a share nine times in ten, but another choice of orbitals often changes a share by 10 to 60% of itself, and typically moves a centre by 0.1 eV, or by 0.3 for an early metal's d and 0.7 for a metal's p."}, "notes": ["Our DFT code projects the states on free atoms' orbitals, made orthogonal by Löwdin's method, and our own script averages over energy, so counts and shares are approximate.", "A shell's centre is the mean energy of the middle 80% of its filled states, over all its element's atoms, and its marks are the means around their 10% and 90% points. Its count includes its share of the bonds, so a formally empty shell has one too.", "What a shell has below the lowest energy that is counted, as in the 2s bands of N, O and F, is left out, so its count can be short.", "Energies are from the valence-band top, and states are counted down to −12 eV. A shell may have gaps between its marks, so its centre is a mean and needn't be a level. Weight in a distant band can pull a mark far out, and the centre too.", "The shares of the highest filled and the lowest empty state are means over any states that are degenerate with them. Those within 0.3 eV can differ, since a flatter band nearby can outweigh that state.", "The remaining notes are on the crystal's structure and ground state.", "r²SCAN puts Cu's and Ag's filled d levels too high, so such a compound's gap is typically 0.6 to 1.1 eV too narrow, and can close."], "caution": "Some of these results are doubtful; see the notes after them.", "structure": {"cell": {"a": 4.796, "b": 18.727, "c": 4.818}, "sites": [["Ag", "2a", 0, 0, 0], ["Ag", "4d", 0, 0.1118, 0.491], ["Ag", "4d", 0, 0.2843, 0.9729], ["Ag", "4d", 0, 0.3887, 0.4453], ["S", "4d", 0, 0.1303, 0.9909], ["Cl", "2b", 0, 0.5, 0.9706], ["F", "4d", 0, 0.2499, 0.4808]], "relaxed_in": "r²SCAN", "starting_structure": "a calculated one from the Alexandria database"}, "values": {"filled_shells": {"Ag 4d": {"electrons_per_atom": 9.8, "centre_eV": -3.09, "lower_mark_eV": -4.7, "upper_mark_eV": -1.6}, "S 3p": {"electrons_per_atom": 4.9, "centre_eV": -3.36, "lower_mark_eV": -6.0, "upper_mark_eV": -0.6}, "Cl 3p": {"electrons_per_atom": 5.7, "centre_eV": -2.71, "lower_mark_eV": -4.3, "upper_mark_eV": -0.8}, "F 2p": {"electrons_per_atom": 5.7, "centre_eV": -3.77, "lower_mark_eV": -5.0, "upper_mark_eV": -1.3}}, "shares_within_0.3_eV_of_the_valence_band_top_percent": {"Ag 4d": 38, "S 3p": 30, "Cl 3p": 12, "F 2p": 7, "the rest": 13}, "shares_within_0.3_eV_of_the_conduction_band_bottom_percent": {"Ag 4d": 15, "S 3p": 5, "Cl 3p": 2, "the rest": 79}, "shares_of_the_highest_filled_state_percent": {"Ag 4d": 38, "S 3p": 29, "Cl 3p": 14, "F 2p": 8, "the rest": 11}, "shares_of_the_lowest_empty_state_percent": {"Ag 4d": 18, "S 3p": 1, "the rest": 82}}, "ground_state": {"method": "r²SCAN", "program": "our DFT code", "energy_above_hull_meV_per_atom": 36, "magnetic_order": "none"}, "notes_on_the_results": {"notes": ["The rest of the states lies in shells that aren't named, such as most elements' outer s, or in no orbital, as between the atoms. At the conduction-band bottom it is so large that the named shells are a poor description. Most metals' empty p shells aren't projected on, so their neighbours' counts and shares take in part of that weight."]}, "run_times": {"this_property": ["Our DFT code, r²SCAN single point with density of states (12 atoms, 7×7×7 k-mesh, 12×12×12 k-mesh for the density of states): 2.6 min on 16 vCPUs (Intel Xeon)."]}}